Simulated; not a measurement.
{"material": "Pm-3m ScAl₃(110) on R-3m PtCoO₂(01-12)", "family": "joints between two conductors", "design": {"substrate": "PtCoO2", "film": "ScAl3", "fit": 1}, "method": "One abrupt interface between two stoichiometric slabs in vacuum, at 0 K, with the film strained to the substrate. Indices are on the axes of each space group's standard setting. Each crystal was relaxed beforehand in r²SCAN+rVV10 in VASP. The learned potential PET-MAD ranked its faces and endings, and with D3 chose the arrangement, and but for magnetic metals and some other magnets set the film's thinning and inner displacements and each slab's far face, which DFT holds as they are. r²SCAN+rVV10 in our DFT code (PAW, 480 eV, dipole correction) relaxed up to 6 Å on each side of the interface, and the same atoms of each slab alone, for up to three pairs of endings. The values are those of the pair with the highest work of separation less the cost of its two cuts, which is the potential's less what the bare slabs gain in DFT.", "check_against_measurements": {"summary": "The works were compared with published values for 30 pairs. The 6 pairs of solid elements, whose values rest on estimated surface energies, were 0.27 J/m² off (root mean square), but the 24 of a metal on a carbide, nitride or boride, mostly measured as liquid drops and then raised by 28% (the median by which the solid metals' calculated surface energies exceed their liquids' measured surface tensions), were 1.3 J/m² too high on average, and their differences hardly beat predicting none (1.15 against 1.26 J/m²). The work functions of 41 faces, nearly all of elements, were 0.31 eV off, and 0.11 eV too low on average. Works between other compounds, and the distance, are unchecked. About a fifth of the library was added after this comparison: most of its magnets, ordered alloys and semimetals, every crystal of over 24 atoms, and those with Pr, Nd or a noble gas.", "properties": {"work of separation": {"bar": "missed, with an error in a change of 1.18 J/m², against a bar of 0.45 and 1.44 for predicting no change", "least_change_taken_as_resolved": "1.45 J/m²"}, "contact potential": {"bar": "missed, with an error in a change of 0.41 eV, against a bar of 0.30 and 0.82 for predicting no change", "least_change_taken_as_resolved": "0.45 eV"}}}, "warnings": ["Nothing tests how far the two crystals would react in time, or whether this interface could be grown. Other faces, endings or oxygen contents can give very different values."], "caution": "Some of these results are doubtful; see the notes after them.", "substrate": {"formula": "PtCoO2", "space_group": "R-3m", "lattice_lengths_A": [2.815, 2.815, 17.819], "face": "(01-12)", "cells_in_the_ending": 1, "outer_planes_before_relaxing": "O, PtCo at 0.5 Å, O at 1.1 Å, O at 2.4 Å", "on_the_relaxed_bare_face": "each element's outermost atom lies at a depth of 0.0 Å for O, 0.5 Å for Co and 0.6 Å for Pt", "bare_work_function_eV": 5.08}, "film": {"formula": "ScAl3", "space_group": "Pm-3m", "lattice_lengths_A": [4.079, 4.079, 4.079], "face": "(110)", "cells_in_the_ending": 1, "outer_planes_before_relaxing": "ScAl, Al₂ at 1.4 Å, ScAl at 2.9 Å", "on_the_relaxed_bare_face": "each element's outermost atom lies at a depth of 0.0 Å for Sc and 0.0 Å for Al", "note": "The lattice lengths are the unstrained crystal's, and the bare levels the strained film's.", "bare_work_function_eV": 3.58}, "fit": "3 cells of ScAl₃(110) on 4 of PtCoO₂(01-12), with [1-10] along [2-1-10], in 69.4 Å² and 128 atoms; the film is strained by +0.6% and −2.4% in the plane and +0.5% along its normal", "values": {"work_of_separation_J_per_m2": 2.84, "shortest_distance_across_A": 2.02, "contact_potential_eV": -1.49}, "standard_errors": {}, "definitions": {"work_of_separation_J_per_m2": "The energy to part the interface into two relaxed slabs, with the film still strained.", "shortest_distance_across_A": "The shortest distance between an atom of the substrate and one of the film.", "contact_potential_eV": "The film's work function less the substrate's, on the bare faces that join."}, "search": ["the learned potential PET-MAD, with D3's dispersion, relaxed 32 placings of 2 pairs of endings, and has a work of separation of 3.09 J/m² for this one", "PtCoO₂ ends, before relaxing and in one cell of its face, in O, PtCo at 0.5 Å, O at 1.1 Å, O at 2.4 Å", "ScAl₃ ends, before relaxing and in one cell of its face, in ScAl, Al₂ at 1.4 Å, ScAl at 2.9 Å"], "other_endings": ["in the same DFT with ScAl₃ ending in Al₂, ScAl at 1.4 Å, Al₂ at 2.9 Å, which ranks 0.23 J/m² behind: contact potential −1.00 eV and work of separation 2.60 J/m², with a bare work function of 4.07 eV for ScAl₃ and Al–O nearest across (its joined cell's furthest atom, of Al, moved 0.95 Å)"], "bonding": "shortest distance across 2.02 Å (Al–O, the film's atom first); contacts within 1.17 times their covalent radii and 0.7 Å of both atoms' shortest: Al–O 2.9 per nm² at 2.02–2.03 Å, Sc–O 5.8 per nm² at 2.11–2.13 Å, Al–Co 4.3 per nm² at 2.33–2.58 Å, Sc–Co 4.3 per nm² at 2.46–2.79 Å, Al–Pt 5.8 per nm² at 2.49–2.74 Å, Sc–Pt 5.8 per nm² at 2.66–2.78 Å", "structure": {"cell_A": [[5.631, 0.0, 0.0], [0.0, 12.316, 0.0], [0.0, 0.0, 35.84]], "symbols": "O Co Pt O O Co Pt O O Co Pt O O Co Pt O O Co Pt O O Co Pt O O Co Pt O O Co Pt O O Co Pt O O Co Pt O O Co Pt O O Co Pt O O Co Pt O O Co Pt O O Co Pt O O Co Pt O O Co Pt O O Co Pt O O Co Pt O O Co Pt O Al Al Sc Al Al Al Sc Al Al Al Sc Al Al Al Sc Al Al Al Sc Al Al Al Sc Al Al Al Sc Al Al Al Sc Al Al Al Sc Al Al Al Sc Al Al Al Sc Al Al Al Sc Al", "substrate_atoms": 80, "positions_from_the_learned_potential_A": [[1.41, 2.41, 6.88], [0.0, 3.49, 7.39], [1.41, 0.53, 7.44], [1.41, 4.72, 7.85], [0.0, 3.09, 9.2], [1.41, 4.24, 9.7], [5.63, 1.15, 9.74], [0.0, 5.38, 10.23], [1.41, 3.73, 11.52], [0.0, 4.87, 12.05], [1.41, 1.79, 12.05], [1.41, 6.02, 12.56], [0.0, 4.37, 13.85], [1.41, 5.53, 14.37], [5.63, 2.41, 14.33], [0.0, 0.52, 14.94], [1.42, 4.99, 16.19], [0.01, 12.3, 16.91], [1.39, 3.06, 16.66], [1.43, 1.16, 17.39], [1.41, 8.57, 6.88], [0.0, 9.65, 7.39], [1.41, 6.69, 7.44], [1.41, 10.88, 7.85], [0.0, 9.25, 9.2], [1.41, 10.4, 9.7], [5.63, 7.31, 9.74], [0.0, 11.53, 10.23], [1.41, 9.89, 11.52], [0.0, 11.03, 12.05], [1.41, 7.95, 12.05], [1.41, 12.17, 12.59], [0.0, 10.53, 13.89], [1.41, 11.68, 14.42], [5.63, 8.6, 14.39], [5.63, 6.68, 14.89], [1.42, 11.19, 16.3], [0.0, 6.04, 16.75], [1.39, 9.24, 16.89], [1.34, 7.23, 17.47], [4.23, 2.41, 6.88], [2.82, 3.49, 7.39], [4.22, 0.53, 7.44], [4.23, 4.72, 7.85], [2.82, 3.09, 9.2], [4.22, 4.24, 9.7], [2.81, 1.15, 9.74], [2.82, 5.38, 10.23], [4.22, 3.73, 11.52], [2.82, 4.87, 12.05], [4.22, 1.79, 12.05], [4.22, 6.02, 12.56], [2.82, 4.38, 13.86], [4.22, 5.53, 14.37], [2.81, 2.43, 14.33], [2.82, 0.52, 14.89], [4.22, 4.99, 16.19], [2.82, 0.04, 16.81], [4.24, 3.06, 16.66], [4.21, 1.16, 17.39], [4.23, 8.57, 6.88], [2.82, 9.65, 7.39], [4.22, 6.69, 7.44], [4.23, 10.88, 7.85], [2.82, 9.25, 9.2], [4.22, 10.4, 9.7], [2.81, 7.31, 9.74], [2.82, 11.53, 10.23], [4.22, 9.89, 11.52], [2.82, 11.03, 12.05], [4.22, 7.95, 12.05], [4.23, 12.17, 12.59], [2.82, 10.53, 13.89], [4.23, 11.68, 14.42], [2.81, 8.6, 14.41], [2.81, 6.68, 14.91], [4.22, 11.19, 16.3], [2.82, 6.07, 16.77], [4.23, 9.25, 16.89], [4.29, 7.23, 17.47], [4.16, 0.63, 28.96], [1.44, 0.63, 28.96], [5.62, 10.89, 27.5], [2.8, 10.89, 27.76], [1.41, 0.63, 26.12], [4.2, 0.63, 26.13], [2.8, 10.89, 24.67], [5.62, 10.89, 24.65], [4.2, 0.66, 23.19], [1.4, 0.66, 23.19], [5.62, 10.9, 21.84], [2.8, 10.91, 21.82], [1.38, 0.5, 20.38], [4.22, 0.49, 20.38], [2.8, 10.77, 18.8], [5.61, 10.55, 18.75], [4.16, 4.74, 28.96], [1.44, 4.74, 28.96], [5.62, 2.68, 27.5], [2.8, 2.68, 27.76], [1.41, 4.73, 26.12], [4.2, 4.73, 26.13], [2.8, 2.68, 24.67], [5.62, 2.68, 24.65], [4.2, 4.71, 23.14], [1.4, 4.71, 23.14], [5.62, 2.7, 21.61], [2.8, 2.67, 21.67], [1.48, 4.8, 20.19], [4.13, 4.79, 20.19], [2.82, 2.17, 18.68], [5.63, 3.09, 18.72], [4.16, 8.84, 28.96], [1.44, 8.84, 28.96], [5.62, 6.79, 27.5], [2.8, 6.79, 27.76], [1.41, 8.84, 26.12], [4.2, 8.84, 26.13], [2.8, 6.79, 24.67], [5.62, 6.79, 24.65], [4.2, 8.83, 23.25], [1.4, 8.83, 23.24], [5.62, 6.79, 21.72], [2.8, 6.78, 21.83], [1.4, 8.93, 20.5], [4.2, 8.93, 20.5], [2.81, 7.15, 19.0], [5.63, 6.95, 18.89]], "relaxed_positions_A": [[1.41, 2.41, 6.88], [0.0, 3.49, 7.39], [1.41, 0.53, 7.44], [1.41, 4.72, 7.85], [0.0, 3.09, 9.2], [1.41, 4.24, 9.7], [5.63, 1.15, 9.74], [0.0, 5.38, 10.23], [1.41, 3.73, 11.52], [0.0, 4.87, 12.05], [1.41, 1.79, 12.05], [1.41, 6.03, 12.55], [-0.0, 4.37, 13.85], [1.41, 5.54, 14.37], [5.63, 2.41, 14.34], [-0.0, 0.53, 14.96], [1.42, 5.0, 16.16], [0.0, 12.29, 16.98], [1.4, 3.05, 16.67], [1.42, 1.18, 17.49], [1.41, 8.57, 6.88], [0.0, 9.65, 7.39], [1.41, 6.69, 7.44], [1.41, 10.88, 7.85], [0.0, 9.25, 9.2], [1.41, 10.4, 9.7], [5.63, 7.31, 9.74], [0.0, 11.53, 10.23], [1.41, 9.89, 11.52], [0.0, 11.03, 12.05], [1.41, 7.95, 12.05], [1.41, 12.18, 12.59], [-0.0, 10.54, 13.89], [1.41, 11.7, 14.44], [5.63, 8.6, 14.38], [5.63, 6.69, 14.88], [1.42, 11.19, 16.31], [-0.0, 6.04, 16.79], [1.39, 9.23, 16.87], [1.36, 7.22, 17.53], [4.23, 2.41, 6.88], [2.82, 3.49, 7.39], [4.22, 0.53, 7.44], [4.23, 4.72, 7.85], [2.82, 3.09, 9.2], [4.22, 4.24, 9.7], [2.81, 1.15, 9.74], [2.82, 5.38, 10.23], [4.22, 3.73, 11.52], [2.82, 4.87, 12.05], [4.22, 1.79, 12.05], [4.22, 6.03, 12.55], [2.81, 4.38, 13.85], [4.22, 5.54, 14.37], [2.81, 2.42, 14.33], [2.82, 0.53, 14.9], [4.21, 5.0, 16.16], [2.82, 0.03, 16.93], [4.23, 3.05, 16.67], [4.21, 1.18, 17.49], [4.23, 8.57, 6.88], [2.82, 9.65, 7.39], [4.22, 6.69, 7.44], [4.23, 10.88, 7.85], [2.82, 9.25, 9.2], [4.22, 10.4, 9.7], [2.81, 7.31, 9.74], [2.82, 11.53, 10.23], [4.22, 9.89, 11.52], [2.82, 11.03, 12.05], [4.22, 7.95, 12.05], [4.22, 12.18, 12.59], [2.82, 10.54, 13.89], [4.22, 11.7, 14.44], [2.81, 8.6, 14.39], [2.81, 6.69, 14.88], [4.21, 11.19, 16.31], [2.81, 6.06, 16.79], [4.24, 9.23, 16.87], [4.27, 7.22, 17.53], [4.17, 0.55, 29.1], [1.45, 0.55, 29.11], [5.62, 10.81, 27.65], [2.81, 10.82, 27.9], [1.41, 0.55, 26.27], [4.2, 0.55, 26.27], [2.81, 10.81, 24.81], [5.62, 10.81, 24.8], [4.2, 0.56, 23.32], [1.41, 0.57, 23.32], [5.62, 10.81, 21.98], [2.81, 10.84, 21.93], [1.39, 0.39, 20.46], [4.22, 0.39, 20.46], [2.81, 10.68, 18.77], [5.62, 10.5, 18.85], [4.17, 4.66, 29.1], [1.45, 4.66, 29.11], [5.62, 2.6, 27.65], [2.81, 2.6, 27.9], [1.41, 4.66, 26.27], [4.2, 4.66, 26.27], [2.81, 2.6, 24.81], [5.62, 2.6, 24.8], [4.21, 4.64, 23.3], [1.41, 4.64, 23.3], [5.62, 2.58, 21.77], [2.81, 2.56, 21.78], [1.5, 4.71, 20.49], [4.12, 4.71, 20.48], [2.81, 2.15, 18.74], [5.63, 4.1, 18.44], [4.17, 8.76, 29.1], [1.45, 8.76, 29.11], [5.62, 6.71, 27.65], [2.81, 6.71, 27.9], [1.41, 8.76, 26.27], [4.2, 8.76, 26.27], [2.81, 6.71, 24.81], [5.62, 6.71, 24.8], [4.21, 8.76, 23.37], [1.41, 8.76, 23.37], [5.62, 6.75, 21.87], [2.81, 6.72, 21.96], [1.42, 8.85, 20.57], [4.2, 8.85, 20.57], [2.81, 6.97, 19.07], [5.62, 6.83, 18.98]], "largest_force_eV_per_A": 0.04}, "notes_on_the_results": {"warnings": ["The joined cell has rearranged, moving an atom of Al in ScAl₃ by 1.6 Å, and another search could end elsewhere."]}, "run_times": ["structure search with the learned potential PET-MAD and D3 (128 atoms): 287 s on 16 vCPUs (AMD EPYC).", "r²SCAN+rVV10 relaxation of a slab in our DFT code, 5 runs (48 to 128 atoms): 26 to 606 s each on 16 vCPUs (AMD EPYC, Intel Xeon).", "r²SCAN+rVV10 single point of a slab in our DFT code, 5 runs (48 to 128 atoms): 24 to 387 s each on 16 vCPUs (AMD EPYC, Intel Xeon)."]}